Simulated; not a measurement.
{"formula": "YPd2F8", "space_group": "C2/m", "property": "band gap", "method": {"name": "HSE06, without phonons or spin–orbit coupling", "program": "dft", "known_error": "In our tests HSE06 left no gap in two magnets that are measured to have one of about 1 eV or more."}, "notes": ["The calculation keeps the crystal's symmetry, so it could miss a gap that needs orbitals or charges to order, or atoms to pair.", "Spin–orbit coupling, which is left out, can open a gap in a partly filled 4d or 5d shell.", "The remaining notes are on the crystal's structure and ground state.", "Without a U, r²SCAN can turn an insulating oxide or halide with moments into a metal.", "r²SCAN can give a metal moments that are too large, or that the real one lacks, and can choose the wrong order."], "structure": {"cell": {"a": 9.282, "b": 7.097, "c": 4.913, "beta": 99.37}, "sites": [["Y", "2a", 0, 0, 0], ["Pd", "4i", 0.3792, 0, 0.738], ["F", "4i", 0.1666, 0, 0.7388], ["F", "4i", 0.4099, 0, 0.2527], ["F", "8j", 0.1188, 0.2224, 0.2506]], "relaxed_in": "r²SCAN", "starting_structure": "a calculated one from the Alexandria database"}, "values": {"band_gap_eV": 0.0, "sizes_of_the_largest_moments_within_atomic_spheres_μB": {"Pd": 0.31}}, "ground_state": {"method": "r²SCAN", "program": "dft", "energy_above_hull_meV_per_atom": 111, "band_gap_eV": 0.0, "magnetic_order": "antiferromagnetic"}, "notes_on_the_results": {"notes": ["The remaining notes are on the crystal's structure and ground state.", "The ground state's Fermi level lies about 0.5 eV below a gap of about 0.4 eV, with 1 hole between them for every 11 atoms."]}, "run_times": {"this_property": ["HSE06 single point with band energies, 2 runs (11 atoms, 105 k-points, bands at 11 k-points, spin-polarised): 6.1 to 6.9 min each on 16 vCPUs (AMD EPYC).", "PBEsol+U single point, 2 runs (11 atoms, 18 k-points, spin-polarised): 8 to 9 s each on 4 vCPUs (AMD EPYC).", "PBEsol+U search for the lowest filling of the orbitals (11 atoms, 18 k-points, spin-polarised, light settings): 11 s on 4 vCPUs (AMD EPYC).", "Together these used 3.5 vCPU-hours."]}}